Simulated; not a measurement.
{"fragment": "AlH2(N(CH3)2)", "formula": "AlC2H8N", "face": "η₂-CuAl(001)", "about": "Part of a network of reactions for the thermal atomic layer deposition of CuAl on itself. The slab was cut from the crystal at rev-vdW-DF2's lattice (a = 12.064, b = 4.085, c = 6.914 Å), and is 11.3 Å thick, with its lowest 70% of atoms held and Al and Cu outermost. That cell is monoclinic, with β = 124.9°. In rev-vdW-DF2 it had the lowest surface energy of 43 endings of 6 low-index faces that aren't polar, each in its smallest cell, at chemical potentials midway between those of the film's equilibria with its two neighbouring solids. In rev-vdW-DF2's tests of this slab with Cl, CO and an adatom, a finer k-mesh than the energies' moved an energy of adsorption by up to 0.02 eV (1.6%), a wider cell (where the site was the same) by 0.01 eV (1.1%), and more held layers by 0.05 eV (3.6%), where the percentages are of those energies' mean size. The film is taken to be this form of the crystal, though it may grow in another, or be amorphous.", "method": "Plane-wave PAW DFT. rev-vdW-DF2 made the structures and vibrations, from starts that learned potentials proposed, and r²SCAN+rVV10, optB88-vdW and RPBE are single points on those structures. optB88-vdW is close kin to rev-vdW-DF2, so their agreement shows little, and RPBE has no dispersion, so it binds large fragments too weakly. A star marks what is adsorbed. Each fragment is alone in its cell on a clean face, where a film that grows is crowded and rough. Energies are electronic, with no zero-point energy unless they say so. The slab is Al60Cu55, with its lowest 80 atoms held, in a cell of 1.23 nm² by 27.5 Å, with a dipole correction. Its k-mesh is 2×2 shifted for structures and 3×3 shifted for energies, which are extrapolated from a Gaussian smearing of 0.2 eV. Each energy had a search for lower electronic states. rev-vdW-DF2's also tested for a magnet, and the other methods have spin only where it found one. Free molecules and solids were relaxed in rev-vdW-DF2 too, in cells and meshes of their own, and each method has one cutoff for them and the slab. Atoms count as bonded within 1.22 times the sum of their covalent radii plus 0.1 Å, and hollows of different stacking aren't told apart. Wavenumbers are with the slab held still, so by the reduced mass the stretch of a bond to one of its atoms is too low, by up to about half where that atom is much the lighter.", "search": "The learned potential PET-MAD relaxed 112 starts, which were made by docking it at random sites. It then tried 64 changes to the lowest. Another learned potential relaxed 144 more starts. DFT relaxed 5 of the proposed structures.", "known_errors": ["Against 9 binding energies of H, O and small molecules on Ru, Rh and Ir, derived from measurements, the mean absolute error was 0.33 eV (29% of the mean size) in rev-vdW-DF2, 0.49 (43%) in r²SCAN+rVV10, 0.33 (29%) in optB88-vdW and 0.29 (25%) in RPBE. In rev-vdW-DF2, all of them were too strong. RPBE's error is mostly that of NH₃ and two alkanes, which it binds too weakly or not at all. In rev-vdW-DF2, 7 differences between them of over 0.2 eV (0.61 on average) were 25% off, and 100% had the right sign. So rev-vdW-DF2 missed our pass mark (0.2 eV and 25%, with differences under 50% off and 85% right in sign). Trends between faces are barely tested. No measured case had a halogen, a precursor or a large ligand, or was on Mo or a compound.", "In all 26 whole reactions that were checked against tabulated enthalpies (of metal halides, carbonyls and RuO₄), all four methods put the way from the gaseous precursor to the film too far uphill, by a mean 1.6 to 1.9 eV a molecule (47% to 57% of the mean size). Their spread doesn't show this error, and how it's shared among the steps is unknown.", "A random 75 early fragments were searched again, about three times as hard and from another seed. In rev-vdW-DF2 that found a state over 0.1 eV lower (3% of a mean formation energy) in 6 of them, by at most 0.8 eV. The larger ones among them had had about 50 to 65 starts on PET-MAD, where later ones have 112."], "first_starts_that_became_something_else_on_PET-MAD": {"AlH(N(CH3)2)* + H*": 4}, "adsorption_energy_eV": {"reaction": "AlH2(N(CH3)2)(g) → AlH2(N(CH3)2)*", "rev-vdW-DF2": -2.59, "r²SCAN+rVV10": -2.9, "optB88-vdW": -2.63, "RPBE": -1.61, "range": "1.29 eV, 53% of their mean size (0.31 eV without RPBE)", "signs": "agree"}, "formation_energy_eV": {"reaction": "Al(solid) + 2 CH4(g) + NH3(g) → AlH2(N(CH3)2)* + 1.5 H2(g)", "rev-vdW-DF2": -0.22, "r²SCAN+rVV10": -0.16, "optB88-vdW": -0.48, "RPBE": 1.16, "range": "1.64 eV, 325% of their mean size (0.32 eV without RPBE)", "signs": "differ, but only by RPBE's"}, "desorption": {"about": "Whole, by detailed balance with an ideal gas, assuming that every collision sticks with no barrier, on 15 sites a nm². It may react sooner. The adsorbate's atoms vibrate harmonically on a rigid slab, with imaginary modes and those under 50 cm⁻¹ raised to that, which understates the entropy of what is loosely bound.", "°C": [200, 300, 400], "rev-vdW-DF2_zero_point_change_on_adsorbing_eV": 0.07, "free_energy_of_adsorption_at_10_Pa_eV": {"rev-vdW-DF2": [-1.16, -0.87, -0.59], "r²SCAN+rVV10": [-1.47, -1.19, -0.91], "optB88-vdW": [-1.2, -0.92, -0.64], "RPBE": [-0.18, 0.1, 0.38]}, "log10_rate_constant_per_s": {"rev-vdW-DF2": [-8.4, -3.8, -0.5], "r²SCAN+rVV10": [-11.7, -6.5, -2.9], "optB88-vdW": [-8.9, -4.2, -0.9], "RPBE": [2.1, 4.8, 6.8], "range": [13.8, 11.3, 9.7], "range_without_RPBE": [3.3, 2.7, 2.4]}}, "in_rev-vdW-DF2": {"bonded": "Al to 2 Al and 1 Cu; N to 1 Al; H to 1 Al", "bonds_to_the_slab_Å": {"Al1–Cu(s)": [2.56], "Al1–Al(s)": [2.69, 2.94], "N6–Al(s)": [2.0], "H12–Al(s)": [1.71]}, "own_bonds_Å": {"Al1–N6": 1.98, "C2–N6": 1.49, "N6–C7": 1.49, "Al1–H11": 1.6, "Al1–H12": 1.76}, "bader_charge_e": -0.53, "bader_charges_e": {"Al1": 1.9, "C2": 0.28, "N6": -1.49, "C7": 0.27}, "work_function_eV": {"clean": 4.09, "with_it": 3.92}, "d_band_centre_of_the_bonded_atoms_when_clean_eV": -3.45, "largest_move_of_a_slab_atom_Å": 0.42, "wavenumbers_cm-1": "82 113 140 189 203 215 239 265 281 323 433 446 502 605 648 877 1005 1077 1083 1142 1191 1198 1382 1409 1417 1431 1434 1444 1451 1807 2900 2908 2961 2964 2982 3011", "poses_and_their_eV_above_it_on_the_structures_mesh": [["Al to 2 Al and 1 Cu; N to 1 Al; H to 1 Al", 0.0], ["Al to 3 Al and 2 Cu; N to 1 Al; H to 1 Al", 0.09], ["Al to 3 Al and 2 Cu; N to 1 Al; H to 1 Al (×2)", 0.13], ["Al to 2 Al and 1 Cu; N to 1 Al; H to 1 Al", 0.18], ["Al to 3 Al and 2 Cu; N to 1 Al; H to 1 Al (×2)", 0.19]], "structure_Å": "Al1 0.00 0.00 1.87; C2 0.59 2.59 2.90; H3 1.29 3.42 3.07; H4 -0.31 3.00 2.41; H5 0.30 2.15 3.87; N6 1.21 1.56 2.03; C7 2.46 1.10 2.71; H8 2.93 0.29 2.13; H9 3.18 1.92 2.79; H10 2.22 0.72 3.72; H11 -0.14 -0.57 3.36; H12 -1.40 1.05 1.68; Cu(s) -0.75 -1.58 0.00; Al(s) -1.88 0.71 0.07; Al(s) 1.71 -1.45 -0.03; Al(s) 1.54 2.26 0.19"}, "run_times": ["a search for a fragment's poses with the learned potential PET-MAD (127 atoms): 1,006 s on 16 vCPUs (AMD EPYC).", "relaxations with a learned potential, and not DFT (127 atoms): 18 s on one shared H100.", "rev-vdW-DF2 relaxation of a slab, 6 runs (115 to 127 atoms): 86 to 345 s each on 16 vCPUs (AMD EPYC, Intel Xeon).", "rev-vdW-DF2 single point on a slab, with a search for lower electronic states, 4 runs (115 to 127 atoms): 61 to 696 s each on 16 vCPUs (AMD EPYC, Intel Xeon).", "r²SCAN+rVV10 single point on a slab, with a search for lower electronic states, 2 runs (115 to 127 atoms): 171 to 262 s each on 16 vCPUs (AMD EPYC).", "optB88-vdW single point on a slab, with a search for lower electronic states, 2 runs (115 to 127 atoms): 98 to 266 s each on 16 vCPUs (AMD EPYC, Intel Xeon).", "RPBE single point on a slab, with a search for lower electronic states, 2 runs (115 to 127 atoms): 43 to 73 s each on 16 vCPUs (AMD EPYC, Intel Xeon).", "rev-vdW-DF2 force constants of an adsorbate by finite differences in the DFT code, 2 runs (127 atoms): 760 to 2,403 s each on 16 vCPUs (AMD EPYC, Intel Xeon)."]}